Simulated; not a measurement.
{"formula": "YSiSe3", "space_group": "P2_1/c", "property": "band gap", "method": {"name": "HSE06, without phonons or spin–orbit coupling, but for the values that name the coupling", "program": "dft", "known_error": "In our tests on 150 semiconductors to which it gave 1 to 4 eV, HSE06 missed the measured gap by 0.3 eV on average, and was up to about 1 eV too narrow in ionic ones."}, "notes": ["HSE06's band edges were sought on its k-mesh, at points where the ground state's bands lie at or near their edges, and where its own levels pointed to a narrower gap. So a place that symmetry doesn't fix is usually taken from those bands, and is only rough.", "Coordinates of k are in the reciprocal axes of the conventional cell."], "values": {"band_gap_eV": 2.72, "gap_type": "indirect", "valence_top_at": "Γ", "conduction_bottom_at": "near k = (0.41, 0.07, −0.37)", "least_direct_gap_eV": 2.82, "least_direct_gap_at": "Γ", "band_gap_with_spin_orbit_eV": 2.71}, "structure": {"cell": {"a": 6.759, "b": 7.465, "c": 11.584, "beta": 122.96}, "sites": [["Y", "4e", 0.2043, 0.1239, 0.2512], ["Si", "4e", 0.1421, 0.6029, 0.0637], ["Se", "4e", 0.0806, 0.1747, 0.9275], ["Se", "4e", 0.2777, 0.6933, 0.9328], ["Se", "4e", 0.4171, 0.0267, 0.7646]], "relaxed_in": "r²SCAN", "starting_structure": "a calculated one from the Alexandria database"}, "ground_state": {"method": "r²SCAN", "program": "dft", "energy_above_hull_meV_per_atom": 28, "band_gap_eV": 2.22, "magnetic_order": "none"}, "notes_on_the_results": {"notes": ["The gap with spin–orbit coupling is HSE06's, less the 0.01 eV that the coupling takes from the gap in r²SCAN on this structure."]}, "run_times": {"this_property": ["HSE06 single point with band energies (20 atoms, 24 k-points, bands at 6 k-points): 31 s on 32 vCPUs (AMD EPYC).", "r²SCAN+SOC single point with band energies (20 atoms, 24 k-points, with a search for the band edges over many further k-points): 25 s on 16 vCPUs (AMD EPYC).", "Together these used 23 vCPU-minutes.", "Of these, the runs added for a study of the band edges with spin–orbit coupling (methods run: r²SCAN+SOC) used 6.7 vCPU-minutes.", "A calculation may also rest on runs that weren't added for it."]}}